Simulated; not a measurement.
{"material": "amorphous Ti₈₆Ta₁₄ oxide", "family": "amorphous high-κ oxides", "design": {"base": "Ti", "second": "Ta", "second_percent": 14, "third": null, "third_percent": 0, "fourth": null, "fourth_percent": 0, "nitrogen": 0}, "nominal_atomic_percent": {"O": 67.43, "Ta": 4.56, "Ti": 28.01}, "method": "The learned potential PET-MAD-S 1.6 cooled 6 melts of about 99 atoms (starting temperature 2800 to 3400 K) at 61 to 75 K/ps, with its pressure corrected to DFT's, to 45% of their starting temperature, and then to 300 K in a few ps. r²SCAN+rVV10 then relaxed each glass's atoms and volume at 0 K. Springs kept the hot anions from pairing. So fast a quench leaves more disorder than a real glass has, and the composition may really crystallise or unmix. VASP then calculated the cells in r²SCAN+rVV10 at one k-point, without spin. A cell counts as relaxed if no force is over 0.15 eV/Å. A learned potential proposes how the ions follow a strain or a field, and directions in which it slides are pinned. That can leave one cell's modulus a fifth too high. The moduli are Voigt's averages, an upper bound. Neighbours are counted within 1.32 times the cation's usual distance to its three nearest anions, and their means are over the cations. The mean bond length averages each kind of bond's median. The formation energy is from the elements' crystals and molecules, whose runs had their own cutoff and k-meshes, with no correction. The electrons' responses are plain r²SCAN's. The spectrum is of independent electrons on a finer mesh, with the empty bands raised by HSE06's shift. Tauc's line is fitted where α is 30,000 to 200,000 per cm, and no gap is given where it ends well below the cells' lowest transitions. The index is at 633 nm, from ε∞ in a finite field, with that spectrum's dispersion.", "check_against_measurements": {"summary": "Against measurements on dense films and bulk glasses of oxides and oxynitrides, this method's mean error, and its root-mean-square error in a change, were: density 1% low and 5% (45 cases); Young's modulus 18% low and 21% (29 cases); index 1% high and 3% (34 cases); dielectric constant κ 3% low and 37% (76 cases); Tauc gap 13% low and 23% (31 cases, and 1 with no value). Over amorphous materials of all sorts, they were 1% high and 2% for 50 bond lengths, and 1% high and 13% for 53 coordination numbers. No formation energy or thermal conductivity was compared.", "properties": {"density": {"bar": "met", "least_change_taken_as_resolved": "12%"}, "Young's modulus": {"bar": "missed, with an error in a change of 21% (23% among films), against a bar of 11% and 64% for predicting no change", "least_change_taken_as_resolved": "26%"}, "refractive index": {"bar": "missed, with an error in a change of 4.1% among films, against a bar of 3.5% and 19% for predicting no change", "least_change_taken_as_resolved": "7%"}, "dielectric constant κ": {"bar": "missed, with an error in a change of 37% (45% among films), against a bar of 15% and 90% for predicting no change", "least_change_taken_as_resolved": "57%"}, "Tauc gap": {"bar": "missed, with an error in a change of 23%, against a bar of 9% and 39% for predicting no change", "least_change_taken_as_resolved": "26%"}, "mean bond length": {"bar": "missed, with an error in a change of 2.7% among films, against a bar of 2% and 22% for predicting no change", "least_change_taken_as_resolved": "4%"}, "mean coordination number": {"bar": "missed, with an error in a change of 13% (15% among films), against a bar of 10% and 69% for predicting no change", "least_change_taken_as_resolved": "17%"}}}, "density_g_per_cm3": {"mean": 4.623, "standard_error": 0.06, "cells": 6}, "youngs_modulus_gpa": {"mean": 124.727, "standard_error": 5.06, "cells": 6}, "refractive_index": {"mean": 2.389, "standard_error": 0.011, "cells": 4}, "static_dielectric_constant": {"mean": 28.33, "standard_error": 1.28, "cells": 4}, "tauc_gap_ev": {"mean": 4.071, "standard_error": 0.04, "cells": 4}, "mean_coordination": {"mean": 5.653, "standard_error": 0.051, "cells": 6}, "mean_bond_length_angstrom": {"mean": 1.942, "standard_error": 0.009, "cells": 6}, "formation_energy_ev_per_atom": {"mean": -3.246, "standard_error": 0.006, "cells": 6}, "reuss_lower_bound_on_youngs_modulus_gpa": 119.507, "neighbours": {"O": {"Ta": {"number": 0.388, "median_distance_angstrom": 1.978}, "Ti": {"number": 2.346, "median_distance_angstrom": 1.936}}, "Ta": {"O": {"number": 5.962, "median_distance_angstrom": 1.978}}, "Ti": {"O": {"number": 5.605, "median_distance_angstrom": 1.936}}}, "spectrum": {"note": "Near and below the gap it includes the defect states that so fast a quench leaves.", "photon_energy_ev": [3.1, 3.6, 4.1, 4.6, 5.1, 5.6, 6.1, 6.6, 7.1], "epsilon_2": [0.0, 0.0, 0.052, 1.513, 4.98, 7.069, 7.291, 6.719, 6.287]}, "notes_on_the_results": {"remarks": ["HSE06's highest filled and lowest empty levels at Γ, which may be a defect's, lie 3.96, 4.23, 4.22, 4.10 eV apart in the cells. It puts the six levels on each side of the gap 1.19 eV further apart, on average, than r²SCAN does.", "Tauc's line is fitted to the cells' mean r²SCAN spectrum of independent electrons, raised by that much, where α is 30,000 to 200,000 cm⁻¹. α first reaches 10,000 cm⁻¹ at 4.20 eV and 100,000 cm⁻¹ at 4.60 eV.", "The cells' own indices are 2.379, 2.389, 2.370, 2.419, and those cells' mean density is 4.667 g/cm³."]}, "run_times": ["melt and quench on the learned potential PET-MAD-S 1.6 (with VASP's single points, to correct its pressure), 6 runs (98 to 102 atoms): 5,553 to 7,510 s each on 4 vCPUs (AMD EPYC).", "r²SCAN+rVV10 relaxation in VASP, 6 runs (98 to 102 atoms): 396 to 2,105 s each on 16 vCPUs (AMD EPYC, Intel Xeon).", "r²SCAN response to a field in VASP, 4 runs (98 to 102 atoms): 1,494 to 2,271 s each on 16 vCPUs (AMD EPYC).", "r²SCAN+rVV10 force constants in VASP, 4 runs (98 to 102 atoms): 1,057 to 3,202 s each on 16 vCPUs (AMD EPYC, Intel Xeon).", "r²SCAN+rVV10 elastic constants in VASP, 6 runs (98 to 102 atoms): 1,359 to 3,155 s each on 16 vCPUs (AMD EPYC, Intel Xeon).", "HSE06 levels in VASP, 4 runs (98 to 102 atoms): 183 to 403 s each on 16 vCPUs (AMD EPYC, Intel Xeon).", "r²SCAN optical spectrum in VASP, 4 runs (98 to 102 atoms): 613 to 1,043 s each on 16 vCPUs (AMD EPYC, Intel Xeon)."]}